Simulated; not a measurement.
{"material": "amorphous Sn₆₅In₂₁Ga₉Zn₅ oxide", "family": "amorphous oxide semiconductors", "design": {"base": "Sn", "second": "Zn", "second_percent": 5, "third": "Ga", "third_percent": 9, "fourth": "In", "fourth_percent": 21}, "nominal_atomic_percent": {"Ga": 3.21, "In": 7.5, "O": 64.29, "Sn": 23.21, "Zn": 1.79}, "method": "The learned potential PET-MAD-S 1.6 cooled 6 melts of about 99 atoms (starting temperature 3200 to 3900 K) at 72 to 210 K/ps, with its pressure corrected to DFT's, to 45% of their starting temperature, and then to 300 K in a few ps. r²SCAN+rVV10 then relaxed each glass's atoms and volume at 0 K. Springs kept the hot anions from pairing. So fast a quench leaves more disorder than a real glass has, and the composition may really crystallise or unmix. VASP then calculated the cells in r²SCAN+rVV10 at one k-point, without spin. A cell counts as relaxed if no force is over 0.15 eV/Å. A learned potential proposes how the ions follow a strain or a field, and directions in which it slides are pinned. That can leave one cell's modulus a fifth too high. The moduli are Voigt's averages, an upper bound. Neighbours are counted within 1.32 times the cation's usual distance to its three nearest anions, and their means are over the cations. The mean bond length averages each kind of bond's median. The formation energy is from the elements' crystals and molecules, whose runs had their own cutoff and k-meshes, with no correction. The electrons' responses are plain r²SCAN's. ε∞ is from our DFT code, by perturbation theory on a 3×3×3 mesh, with the cells as VASP had relaxed them. The ions' part of κ is VASP's, with Born charges from a finite field at one k-point. The spectrum is VASP's, of independent electrons on a 3×3×3 mesh, with the empty bands raised by HSE06's shift. Tauc's line is fitted where α is 30,000 to 200,000 per cm, and no gap is given where it ends well below the cells' lowest transitions. The index is at 633 nm, from our DFT code's ε∞, with that spectrum's dispersion.", "check_against_measurements": {"summary": "Against measurements on dense films and bulk glasses of oxides and oxynitrides, this method's mean error, and its root-mean-square error in a change, were: density 1% low and 5% (45 cases); Young's modulus 18% low and 21% (29 cases); index 1% high and 3% (34 cases); dielectric constant κ 3% low and 37% (76 cases); Tauc gap 13% low and 23% (31 cases, and 1 with no value). Over amorphous materials of all sorts, they were 1% high and 2% for 50 bond lengths, and 1% high and 13% for 53 coordination numbers. No formation energy or thermal conductivity was compared. Those cases had ε∞ from VASP's finite field at one k-point, so the index and κ with our DFT code's ε∞ haven't been compared with measurements.", "properties": {"density": {"bar": "met", "least_change_taken_as_resolved": "12%"}, "Young's modulus": {"bar": "missed, with an error in a change of 21% (23% among films), against a bar of 11% and 64% for predicting no change", "least_change_taken_as_resolved": "26%"}, "refractive index": {"bar": "missed, with an error in a change of 4.1% among films, against a bar of 3.5% and 19% for predicting no change", "least_change_taken_as_resolved": "7%"}, "dielectric constant κ": {"bar": "missed, with an error in a change of 37% (45% among films), against a bar of 15% and 90% for predicting no change", "least_change_taken_as_resolved": "57%"}, "mean bond length": {"bar": "missed, with an error in a change of 2.7% among films, against a bar of 2% and 22% for predicting no change", "least_change_taken_as_resolved": "4%"}, "mean coordination number": {"bar": "missed, with an error in a change of 13% (15% among films), against a bar of 10% and 69% for predicting no change", "least_change_taken_as_resolved": "17%"}}}, "density_g_per_cm3": {"mean": 6.487, "standard_error": 0.056, "cells": 6}, "youngs_modulus_gpa": {"mean": 122.524, "standard_error": 4.383, "cells": 6}, "refractive_index": {"mean": 2.124, "standard_error": 0.015, "cells": 4}, "static_dielectric_constant": {"mean": 14.514, "standard_error": 0.573, "cells": 4}, "mean_coordination": {"mean": 5.61, "standard_error": 0.058, "cells": 6}, "mean_bond_length_angstrom": {"mean": 2.068, "standard_error": 0.003, "cells": 6}, "formation_energy_ev_per_atom": {"mean": -1.764, "standard_error": 0.005, "cells": 6}, "reuss_lower_bound_on_youngs_modulus_gpa": 116.416, "neighbours": {"Ga": {"O": {"number": 4.737, "median_distance_angstrom": 1.893}}, "In": {"O": {"number": 5.778, "median_distance_angstrom": 2.158}}, "O": {"Ga": {"number": 0.235, "median_distance_angstrom": 1.893}, "In": {"number": 0.679, "median_distance_angstrom": 2.158}, "Sn": {"number": 2.078, "median_distance_angstrom": 2.061}, "Zn": {"number": 0.128, "median_distance_angstrom": 2.015}}, "Sn": {"O": {"number": 5.768, "median_distance_angstrom": 2.061}}, "Zn": {"O": {"number": 4.455, "median_distance_angstrom": 2.015}}}, "notes_on_the_results": {"remarks": ["1 of the 6 melts showed Bragg peaks at first, and ended amorphous only when cooled again, faster.", "HSE06's highest filled and lowest empty levels at Γ, which may be a defect's, lie 2.12, 2.32, 2.27, 2.34 eV apart in the cells. It puts the six levels on each side of the gap 1.13 eV further apart, on average, than r²SCAN does.", "No Tauc gap is given, since the fitted line ends below the cells' lowest transitions.", "The cells' own indices are 2.157, 2.100, 2.097, 2.140, and those cells' mean density is 6.443 g/cm³."]}, "run_times": ["r²SCAN response to a field in our DFT code, 4 runs (98 to 101 atoms): 26 to 31 s each on one H100."]}